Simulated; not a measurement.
{"formula": "Ba8PdAu2P", "space_group": "P2/m", "property": "Mössbauer parameters", "of": {"nucleus": "197Au"}, "method": {"name": "r²SCAN", "program": "dft", "known_error": "Those of linear gold(I) were 11 to 38% too small, and those of square-planar gold(III) up to 1.9 mm/s off, most of all where the measured one is near zero."}, "notes": ["Spin–orbit coupling is left out, which can move the gradients at and beside Au. In our tests it moved some heavy elements' by next to nothing, and Bi's in Bi₂Se₃ by over half.", "Where the asymmetry is near 1, the signs and Vzz's axis say little.", "The line was fitted to shifts from −1.47 to +2.45 mm/s, so one outside that range may be further off."], "structure": {"cell": {"a": 7.69, "b": 9.477, "c": 7.836, "beta": 90.41}, "sites": [["Ba", "2m", 0.2773, 0, 0.3129], ["Ba", "2n", 0.2698, 0.5, 0.3067], ["Ba", "4o", 0.2094, 0.2491, 0.8203], ["Pd", "1a", 0, 0, 0], ["Au", "2l", 0.5, 0.2527, 0.5], ["P", "1b", 0, 0.5, 0]], "relaxed_in": "r²SCAN", "starting_structure": "a calculated one from the Alexandria database"}, "values": {"sites": {"Au": {"isomer_shift_mm_per_s": null, "quadrupole_splitting_mm_per_s": -0.94, "Vzz_1e21_V_per_m2": -7.95, "asymmetry": 0.86, "Vzz_axis": "at 82° to its shortest bond (to Ba)"}}}, "ground_state": {"method": "r²SCAN", "program": "dft", "energy_above_hull_meV_per_atom": 26, "magnetic_order": "none"}, "notes_on_the_results": {"notes": ["The parameters are for atoms at rest. Velocities are for the γ ray of 77.3 keV. The splitting has the sign of eQVzz, for the ground level's tabulated quadrupole moment Q of +547 mb (Stone, IAEA, INDC(NDS)-0833, 2021).", "At Au the isomer shift comes out as +8.46 mm/s.", "By Löwdin's projections in the DFT code, Au's d orbitals hold 9.71 electrons, and dxy + dx²−y² − (dxz + dyz)/2 − dz² is 0.00, with z along the axis of Vzz. These counts move charge from anions to cations, so they compare only between sites with like neighbours, and to about 0.03 electron. A positive imbalance makes Vzz more positive, but uneven p orbitals, which aren't counted, often outweigh it.", "The isomer shift is against a source in Pt, from the density at the nucleus by a straight line that is fitted to the measured shifts of 12 sites. It misses those by nearly a fifth of their range, so the shift isn't given as a value."]}, "run_times": {"this_property": ["r²SCAN single point with electric field gradients (12 atoms, 336 k-points): 2.2 min on 4 vCPUs (Intel Xeon).", "r²SCAN single point with electric field gradients on a coarser k-mesh as a check (12 atoms, 160 k-points): 57 s on 4 vCPUs (Intel Xeon).", "r²SCAN single point (12 atoms, 160 k-points): 31 s on 16 vCPUs (AMD EPYC).", "Together these used 21 vCPU-minutes."]}}